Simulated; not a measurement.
{"formula": "Ga7Se10", "space_group": "R32", "property": "point defect", "of": {"defect": "As on Se's site", "site": ["Se", "18f", 0.0311, 0.465, 0.393]}, "method": {"name": "HSE06 supercell at one k-point, with the atoms held where r²SCAN+rVV10 left them after a search in PBEsol, and corrected for its size", "program": "VASP 6.6.1, with our DFT code for the band gap and the permittivities, and pydefect 0.10.1 for the correction"}, "notes": ["Charges from +1 to −1 were calculated, in a supercell of 68 atoms whose images lie 13.3 Å apart. There, at one mean-value k-point, away from Γ, VASP relaxed twelve defect structures with PBEsol, and then, with r²SCAN+rVV10, the best at each charge that the defect held. A relaxation stops, often at its first step in the second functional, once it is predicted to gain under 4 meV more in the first or 8 meV in the second, and that gain is counted. One that runs out of steps may have up to 50 meV left. The size correction (after Kumagai and Oba) uses a static permittivity of 9.0 to 11.2 by axis. Of three sites it is on the one that is lowest at a charge of −1, by 0.12 and 0.76 eV in PBEsol. Its other charges were started only there, and on another site its levels may differ. Of the five sites that Se has, only three were calculated.", "Only the nearest neighbours are listed, so longer bonds may be left out.", "The remaining notes are on the crystal's structure and ground state.", "The gap in r²SCAN+rVV10 is typically 20 to 30% too narrow, by our tests."], "caution": "Some of these results are doubtful; see the notes after them.", "structure": {"cell": {"a": 13.298, "c": 16.694}, "sites": [["Ga", "6c", 0, 0, 0.0733], ["Ga", "18f", 0.0047, 0.4179, 0.7494], ["Ga", "18f", 0.0794, 0.1938, 0.2713], ["Se", "6c", 0, 0, 0.3306], ["Se", "9d", 0.5861, 0, 0], ["Se", "9e", 0.1749, 0, 0.5], ["Se", "18f", 0.0311, 0.465, 0.393], ["Se", "18f", 0.0557, 0.8648, 0.1311]], "relaxed_in": "r²SCAN+rVV10", "starting_structure": "a guess, made by putting other elements into another crystal's structure, and relaxing or resizing it with learned potentials"}, "values": {"host_band_gap_eV": 2.55, "stable_charges": [1, -1], "further_charges_may_be_stable": true, "transition_levels": [{"charges": "+1/-1", "above_valence_band_eV": 0.61, "below_conduction_band_eV": 1.95}]}, "ground_state": {"method": "r²SCAN+rVV10", "program": "our DFT code", "energy_above_hull_meV_per_atom": 3, "magnetic_order": "none"}, "notes_on_the_results": {"notes": ["VASP then ran HSE06 on three of the defect's structures and on the perfect cell, with the atoms held. Those are the states that were stable in r²SCAN or might become so, and the hybrid hasn't tested any other charge. The valence-band top is the perfect cell's highest level, moved by r²SCAN's step from its k-point to the true top, and the gap of 2.6 eV is HSE06's by our DFT code.", "As the Fermi level rises through the gap, the defect's charge goes from +1 to −1. (+1/−1) lies 0.61 eV above the valence-band top and 1.95 eV below the conduction-band bottom. It takes more than one electron at once, but there the charge 0 lies 0.10 eV higher, so near that a negative U isn't shown.", "Counting from the valence-band top, the study from r²SCAN+rVV10's energies, in the same gap, has (+1/0) at 0.49 eV; (0/−1) at 0.52 eV. Not all of that study's levels are settled.", "At a charge of −1, it has 3 Ga at 2.43 Å, where Se had 3 Ga at 2.46 Å. At a charge of +1, it has 3 Ga at 2.40 to 2.44 Å, where Se had 3 Ga at 2.46 Å, and lies 0.3 Å off the site, and 2 Se atoms have moved 1.3 Å off their sites.", "At a charge of +1 at least one starting structure didn't settle, or rearranged the whole cell, and is left out.", "HSE06 often makes so wide a gap too narrow, by a few tenths of an eV or, in the widest, by over 2 eV, so levels may lie further from one edge or both than is given, and one just inside the true gap may be missed."], "on_the_method": {"known_error": "Only two deep acceptors' levels were checked, which were 0.06 and 0.13 eV deeper than measured."}}, "run_times": {"this_property": ["Our DFT code, r²SCAN single point (34 atoms, 3×3×3 k-mesh): 56 s on 4 vCPUs (AMD EPYC).", "Our DFT code, r²SCAN single point (34 atoms, 54 k-points): 32 s on 16 vCPUs (AMD EPYC).", "Our DFT code, r²SCAN single point with band energies, 2 runs (34 atoms, 3×3×3 k-mesh): 30 s (bands at 11 k-points) and 41 s (bands at 25 k-points) on 16 vCPUs (AMD EPYC).", "Our DFT code, HSE06 single point with band energies (34 atoms, 2×2×2 k-mesh, bands at 3 k-points): 4.3 min on 32 vCPUs (AMD EPYC).", "Our DFT code, r²SCAN single point with band energies (34 atoms, 3×3×3 k-mesh, bands at 4 k-points): 23 s on 16 vCPUs (AMD EPYC).", "Our DFT code, r²SCAN DFPT Γ-point phonons, permittivity and Born charges with their ground state (34 atoms, 3×3×3 k-mesh, further k-points of its own for the field's response): 6.1 min on 16 vCPUs (AMD EPYC).", "pydefect, finite-size charge corrections, 13 runs: 2 s each on 4 vCPUs, summing to 26 s.", "Its runs, timed or not, include those on the perfect crystal, and the semilocal search for the defect's structures."]}}